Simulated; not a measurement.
{"step": "Al(N(CH3)2)3I* → Al(N(CH3)2)2I* + N(CH3)2*", "face": "Al₃Ta(110)", "about": "Part of a network of reactions for the thermal atomic layer deposition of Al3Ta on itself. The slab was cut from the crystal at rev-vdW-DF2's lattice (a = 3.846, c = 8.550 Å), and is 8.1 Å thick, with its lowest 57% of atoms held and Al outermost. In rev-vdW-DF2 it had the lowest surface energy of 23 endings of 9 low-index faces that aren't polar, each in its smallest cell, at chemical potentials midway between those of the film's equilibria with its two neighbouring solids. In rev-vdW-DF2's tests of this slab with Cl, CO and an adatom, a finer k-mesh than the energies' moved an energy of adsorption by up to 0.01 eV (0.7%), a wider cell (where the site was the same) by 0.01 eV (0.6%), and more held layers by 0.04 eV (2.3%), where the percentages are of those energies' mean size.", "method": "Plane-wave PAW DFT in our DFT code. rev-vdW-DF2 made the structures and vibrations, from starts that learned potentials proposed, and r²SCAN+rVV10, optB88-vdW and RPBE are single points on those structures. optB88-vdW is close kin to rev-vdW-DF2, so their agreement shows little, and RPBE has no dispersion, so it binds large fragments too weakly. A star marks what is adsorbed. Each fragment is alone in its cell on a clean face, where a film that grows is crowded and rough. Energies are electronic, with no zero-point energy unless they say so. The slab is Al88Ta24, with its lowest 64 atoms held, in a cell of 1.86 nm² by 27.5 Å, with a dipole correction. Its k-mesh is 2×2 shifted for structures and 3×3 shifted for energies, which are extrapolated from a Gaussian smearing of 0.2 eV. Each energy had a search for lower electronic states. rev-vdW-DF2's also tested for a magnet, and the other methods have spin only where it found one. Wavenumbers are with the slab held still, so by the reduced mass the stretch of a bond to one of its atoms is too low, by up to about half where that atom is much the lighter. Reactants and products are each at their lowest found, and apart, from runs that aren't among those timed here. Atoms count as bonded within 1.22 times the sum of their covalent radii plus 0.1 Å, and hollows of different stacking aren't told apart.", "search": "The learned potential PET-MAD began 18 scans and 40 guesses with the bonds half made, and refined the lowest, which it also tried at 24 other places. Another learned potential climbed from 32 copies of the lowest tops. DFT tried 1 of the lowest paths, and a lower one may exist. Moves between sites and conformers are taken to be faster than the step. One calculator jumped between all these structures, which is the likely cause of any warning on its trajectory's energy.", "known_errors": ["Against 15 barriers of small molecules on Ru, Rh, Ir and NiAl, derived from measurements (three are those of functionals that match molecular beams, one of them RPBE), the mean absolute error was 0.41 eV (46% of the mean size) in rev-vdW-DF2, 0.50 (55%) in r²SCAN+rVV10, 0.35 (39%) in optB88-vdW and 0.16 (18%) in RPBE. On average rev-vdW-DF2 put the 7 from the gas 0.56 eV (77%) too low, the 5 splittings on the surface 0.29 eV (31%) too low and the 3 recombinations 0.28 eV (22%) too high. In rev-vdW-DF2, 29 differences between them of over 0.2 eV (0.87 on average) were 58% off, and 86% had the right sign. So rev-vdW-DF2 missed our pass mark (0.2 eV and 25%, with differences under 50% off and 85% right in sign). RPBE met it. Trends between faces are barely tested. No measured case had a halogen, a precursor or a large ligand, or was on Mo or a silicide.", "In all 26 whole reactions that were checked against tabulated enthalpies (of metal halides, carbonyls and RuO₄), all four methods put the way from the gaseous precursor to the film too far uphill, by a mean 1.6 to 1.9 eV a molecule (47% to 57% of the mean size). Their spread doesn't show this error, and how it's shared among the steps is unknown.", "A random 162 steps were searched again on PET-MAD alone, about three times as hard and from another seed. In rev-vdW-DF2 its top was over 0.1 eV lower (about 14% of a typical barrier) in 24, and that much higher in 11. Only 10 of the lower ones were converged saddles that lead to the products, and those were at most 0.5 eV lower.", "As a test of the program alone, VASP made r²SCAN+rVV10 single points on the same structures for 1099 steps of smaller fragments without spin. Its barriers differed from our DFT code's by a mean 0.004 eV (0.6% of their mean size), and by at most 0.03."], "outcome": "The top is a saddle that was converged on DFT's forces, with a negative curvature along its mode. DFT relaxations from its two sides gave the structures before and after it. Those could stop at 0.05 eV/Å, so either may be a shelf and no true minimum.", "top_above_the_reactants_eV": {"rev-vdW-DF2": 0.26, "r²SCAN+rVV10": 0.28, "optB88-vdW": 0.29, "RPBE": 0.27, "range": "0.03 eV, 11% of their mean size (0.03 eV without RPBE)"}, "reaction_energy_eV": {"rev-vdW-DF2": -1.14, "r²SCAN+rVV10": -1.2, "optB88-vdW": -1.06, "RPBE": -1.31, "range": "0.25 eV, 21% of their mean size (0.14 eV without RPBE)", "signs": "agree"}, "rates": {"about": "By transition-state theory, at kT/h over the highest in free energy of the top and the two sides, with no tunnelling, diffusion or count of equivalent paths. Where two fragments meet, a constant is per site, and is to be multiplied by both coverages. The adsorbate's atoms vibrate harmonically on a rigid slab, with imaginary modes and those under 50 cm⁻¹ raised to that, which understates the entropy of what is loosely bound.", "°C": [200, 300, 400], "forward": {"rev-vdW-DF2_zero_point_change_to_the_top_eV": -0.06, "rev-vdW-DF2_prefactor_over_the_top_at_300_°C_per_s": "3.9e+12", "log10_rate_constant_per_s": {"rev-vdW-DF2": [10.5, 10.9, 11.1], "r²SCAN+rVV10": [10.2, 10.7, 11.0], "optB88-vdW": [10.0, 10.5, 10.8], "RPBE": [10.3, 10.7, 11.0], "range": [0.5, 0.4, 0.3], "range_without_RPBE": [0.5, 0.4, 0.3]}}, "backward": {"rev-vdW-DF2_zero_point_change_to_the_top_eV": -0.03, "rev-vdW-DF2_prefactor_over_the_top_at_300_°C_per_s": "1.9e+12", "log10_rate_constant_per_s": {"rev-vdW-DF2": [-2.3, 0.3, 2.1], "r²SCAN+rVV10": [-3.1, -0.4, 1.5], "optB88-vdW": [-1.8, 0.7, 2.4], "RPBE": [-4.2, -1.3, 0.7], "range": [2.4, 2.0, 1.7], "range_without_RPBE": [1.3, 1.1, 0.9]}}}, "in_rev-vdW-DF2": {"apart": {"Al(N(CH3)2)3I*": "Al to 1 Al; N to 1 Al (×3)", "Al(N(CH3)2)2I*": "Al to 4 Al and 1 Ta; N to 1 Al (×2)", "N(CH3)2*": "N to 2 Al"}, "along_the_path": {"before": {"eV_against_the_top_on_the_structures_mesh": -0.26, "parting_Al1–N6_Å": 2.07, "bonded": "Al to 1 Al; N to 1 Al (×3)"}, "top": {"eV_against_the_top_on_the_structures_mesh": 0.0, "parting_Al1–N6_Å": 2.96, "bonded": "Al to 2 Al and 1 Ta; N to 1 Al (×3)"}, "after": {"eV_against_the_top_on_the_structures_mesh": -0.04, "parting_Al1–N6_Å": 3.6, "bonded": "Al to 2 Al and 1 Ta; N to 1 Al (×3)"}}, "at_the_top": {"bonds_to_the_slab_Å": {"Al1–Al(s)": [2.85, 2.89], "Al1–Ta(s)": [3.2], "N6–Al(s)": [1.89], "N15–Al(s)": [2.0], "N24–Al(s)": [1.99]}, "own_bonds_Å": {"C2–N6": 1.46, "N6–C7": 1.46, "Al1–N15": 1.98, "C11–N15": 1.48, "N15–C16": 1.48, "Al1–N24": 2.02, "C20–N24": 1.48, "N24–C25": 1.48, "Al1–I29": 2.66}, "bader_charge_e": -1.66, "bader_charges_e": {"Al1": 1.69, "C2": 0.32, "N6": -1.35, "C7": 0.32, "C11": 0.28, "N15": -1.51, "C16": 0.29, "C20": 0.29, "N24": -1.5, "C25": 0.27, "I29": -0.69}, "work_function_eV": {"clean": 4.01, "with_it": 4.18}, "d_band_centre_of_the_bonded_atoms_when_clean_eV": 0.47, "largest_move_of_a_slab_atom_Å": 0.24, "wavenumbers_cm-1": "14i 43 64 68 82 93 109 141 162 165 169 195 199 210 214 232 240 243 246 262 277 293 301 320 328 346 360 380 465 485 503 511 522 882 892 906 1008 1016 1025 1058 1061 1067 1082 1093 1098 1116 1125 1131 1194 1195 1202 1369 1373 1377 1380 1393 1398 1402 1404 1408 1419 1423 1425 1429 1437 1441 1446 1455 1462 2802 2827 2834 2839 2841 2906 2906 2909 2934 2938 2940 2946 2965 2969 2975 3009 3029 3050", "structure_Å": "Al1 0.00 0.00 2.02; C2 3.70 0.87 2.92; H3 4.58 1.55 2.92; H4 3.38 0.72 3.97; H5 4.05 -0.10 2.53; N6 2.60 1.40 2.12; C7 2.25 2.72 2.64; H8 3.01 3.49 2.39; H9 1.28 3.07 2.22; H10 2.12 2.69 3.73; C11 1.84 -2.07 2.51; H12 2.19 -3.11 2.38; H13 1.95 -1.81 3.58; H14 2.49 -1.41 1.92; N15 0.43 -1.93 2.09; C16 -0.35 -2.89 2.91; H17 -1.36 -3.02 2.50; H18 0.14 -3.88 2.87; H19 -0.42 -2.56 3.96; C20 -2.85 -0.82 2.91; H21 -2.84 -1.85 2.53; H22 -2.50 -0.81 3.96; H23 -3.90 -0.48 2.88; N24 -2.01 0.07 2.07; C25 -2.38 1.46 2.45; H26 -2.22 1.61 3.53; H27 -3.45 1.65 2.24; H28 -1.78 2.20 1.89; I29 0.27 0.54 4.61; Ta(s) 0.27 0.43 -1.15; Al(s) 0.11 -2.14 0.13; Al(s) -2.16 -0.33 0.13; Al(s) 2.68 1.24 0.23"}}, "notes": ["Whatever has over nine atoms other than H is in a wider cell than the rest. Each energy is taken against its own cell's clean slab."], "run_times": ["a search for a fragment's poses with the learned potential PET-MAD (141 atoms): 1,211 s on 16 vCPUs (AMD EPYC).", "a search for a step's saddles with the learned potential PET-MAD (141 atoms): 1,715 s on 16 vCPUs (AMD EPYC).", "rev-vdW-DF2 search for a saddle and its ends in our DFT code, with the learned potential PET-MAD choosing the steps (141 atoms): 1,342 s on 16 vCPUs (Intel Xeon).", "rev-vdW-DF2 relaxation of a slab in our DFT code (112 atoms): 74 s on 16 vCPUs (AMD EPYC).", "rev-vdW-DF2 single point on a slab in our DFT code, with a search for lower electronic states, 2 runs (112 atoms): 42 to 577 s each on 16 vCPUs (AMD EPYC).", "r²SCAN+rVV10 single point on a slab in our DFT code, with a search for lower electronic states, 2 runs (112 to 141 atoms): 257 to 270 s each on 16 vCPUs (AMD EPYC).", "optB88-vdW single point on a slab in our DFT code, with a search for lower electronic states, 2 runs (112 to 141 atoms): 103 to 110 s each on 16 vCPUs (AMD EPYC).", "RPBE single point on a slab in our DFT code, with a search for lower electronic states, 2 runs (112 to 141 atoms): 89 to 271 s each on 16 vCPUs (Intel Xeon).", "searches for saddles and their ends with a learned potential, and not DFT (141 atoms): 34 s on one shared H100.", "a run of our DFT code that needed more memory (141 atoms): 244 s on 16 vCPUs (AMD EPYC).", "rev-vdW-DF2 single point on a slab in our DFT code, with a search for lower electronic states (141 atoms): 314 s on 32 vCPUs (AMD EPYC).", "rev-vdW-DF2 force constants of an adsorbate by finite differences in our DFT code, 5 runs (141 atoms): 807 to 3,198 s each on 16 vCPUs (AMD EPYC, Intel Xeon)."]}